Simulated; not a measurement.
{"formula": "IrSi3", "space_group": "P6_3mc", "property": "cell", "units": {"volume": "Å³ per atom", "a": "Å", "c": "Å"}, "notes": ["A calculated cell leaves out zero-point and thermal expansion, unless its method names them.", "The starting structure is a calculated one from the Materials Project, with 8 atoms in the primitive cell.", "Each ground state has the lowest of a few collinear magnetic orders, which needn't be the real crystal's.", "A method without structure_from relaxed the crystal itself. Its time sums all of its runs on this crystal, with any search of magnetic orders. A method with structure_from starts from that ground state, whose runs its time leaves out, and so does one with relaxed_again_from, which then relaxes the crystal by its own method. Runs on elements and free atoms, which many crystals share, are mostly left out too. Machines differ, so like runs' times can differ severalfold. K-points are counted before symmetry."], "calculated": {"the local density approximation": [{"method": "LDA", "program": "our DFT code", "values": {"volume": 15.09, "a": 4.715, "c": 6.27}, "magnetic_order": "none", "vCPU_hours": 0.21, "longest_run": "Our DFT code, LDA single point (16 atoms, 192 k-points, spin-polarised, light settings): 20 s on 16 vCPUs (Intel Xeon)"}], "GGAs": [{"method": "AM05", "program": "VASP 6.6.1", "values": {"volume": 15.14, "a": 4.74, "c": 6.226}, "magnetic_order": "none"}, {"method": "BLYP", "program": "our DFT code", "values": {"volume": 17.15, "a": 4.858, "c": 6.712}, "magnetic_order": "none", "vCPU_hours": 0.22, "longest_run": "Our DFT code, BLYP single point (16 atoms, 192 k-points, spin-polarised, light settings): 20 s on 4 vCPUs (AMD EPYC)"}, {"method": "PBE", "program": "our DFT code", "values": {"volume": 15.88, "a": 4.778, "c": 6.425}, "magnetic_order": "none", "vCPU_hours": 0.15, "longest_run": "Our DFT code, PBE single point (16 atoms, 192 k-points, spin-polarised, light settings): 17 s on 4 vCPUs (AMD EPYC)"}, {"method": "PBEsol", "program": "our DFT code", "values": {"volume": 15.34, "a": 4.745, "c": 6.292}, "magnetic_order": "none", "vCPU_hours": 0.26, "longest_run": "Our DFT code, PBEsol single point (16 atoms, 192 k-points, spin-polarised, light settings): 32 s on 16 vCPUs (Intel Xeon)"}, {"method": "revPBE", "program": "our DFT code", "values": {"volume": 16.05, "a": 4.795, "c": 6.446}, "magnetic_order": "none", "vCPU_hours": 0.2, "longest_run": "Our DFT code, revPBE single point (16 atoms, 192 k-points, spin-polarised, light settings): 18 s on 4 vCPUs (AMD EPYC)"}, {"method": "RPBE", "program": "our DFT code", "values": {"volume": 16.12, "a": 4.801, "c": 6.46}, "magnetic_order": "none", "vCPU_hours": 0.2, "longest_run": "Our DFT code, RPBE single point (16 atoms, 192 k-points, spin-polarised, light settings): 20 s on 4 vCPUs (AMD EPYC)"}], "GGAs with dispersion forces": [{"method": "BEEF-vdW", "program": "VASP 6.6.1", "values": {"volume": 15.86, "a": 4.769, "c": 6.443}, "magnetic_order": "none"}, {"method": "optB86b-vdW", "program": "VASP 6.6.1", "values": {"volume": 15.7, "a": 4.774, "c": 6.364}, "magnetic_order": "none"}, {"method": "optB88-vdW", "program": "VASP 6.6.1", "values": {"volume": 16.13, "a": 4.799, "c": 6.47}, "magnetic_order": "none"}, {"method": "PBE+D3", "program": "our DFT code", "values": {"volume": 15.2, "a": 4.733, "c": 6.269}, "magnetic_order": "none", "vCPU_hours": 0.16, "longest_run": "Our DFT code, PBE+D3 single point (16 atoms, 192 k-points, spin-polarised, light settings): 17 s on 4 vCPUs (AMD EPYC)"}, {"method": "rev-vdW-DF2", "program": "VASP 6.6.1", "values": {"volume": 15.73, "a": 4.776, "c": 6.369}, "magnetic_order": "none"}, {"method": "revPBE+D3", "program": "our DFT code", "values": {"volume": 14.74, "a": 4.709, "c": 6.139}, "magnetic_order": "none", "vCPU_hours": 0.16, "longest_run": "Our DFT code, revPBE+D3 single point (16 atoms, 192 k-points, spin-polarised, light settings): 16 s on 4 vCPUs (AMD EPYC)"}, {"method": "rVV10", "program": "VASP 6.6.1", "values": {"volume": 16.41, "a": 4.803, "c": 6.573}, "magnetic_order": "none"}, {"method": "vdW-DF-cx", "program": "VASP 6.6.1", "values": {"volume": 15.46, "a": 4.766, "c": 6.288}, "magnetic_order": "none"}, {"method": "vdW-DF2", "program": "VASP 6.6.1", "values": {"volume": 17.66, "a": 4.891, "c": 6.82}, "magnetic_order": "none"}, {"method": "vdW-DF3-opt2", "program": "VASP 6.6.1", "values": {"volume": 15.68, "a": 4.773, "c": 6.359}, "magnetic_order": "none"}], "meta-GGAs": [{"method": "LAK", "program": "VASP 6.6.1", "values": {"volume": 15.62, "a": 4.725, "c": 6.466}, "magnetic_order": "none"}, {"method": "MS2", "program": "VASP 6.6.1", "values": {"volume": 15.2, "a": 4.734, "c": 6.267}, "magnetic_order": "none"}, {"method": "OFR2", "program": "VASP 6.6.1", "values": {"volume": 15.43, "a": 4.734, "c": 6.358}, "magnetic_order": "none"}, {"method": "revTPSS", "program": "VASP 6.6.1", "values": {"volume": 15.12, "a": 4.744, "c": 6.205}, "magnetic_order": "none"}, {"method": "r²SCAN", "program": "our DFT code", "values": {"volume": 15.47, "a": 4.729, "c": 6.391}, "magnetic_order": "none", "vCPU_hours": 0.36, "longest_run": "Our DFT code, r²SCAN single point (16 atoms, 192 k-points, spin-polarised, light settings): 15 s on 16 vCPUs (Intel Xeon)"}, {"method": "r²SCAN", "program": "VASP 6.6.1", "values": {"volume": 15.43, "a": 4.725, "c": 6.385}, "magnetic_order": "none"}, {"method": "r²SCAN+D3", "program": "our DFT code", "values": {"volume": 15.19, "a": 4.71, "c": 6.325}, "magnetic_order": "none", "vCPU_hours": 0.31, "longest_run": "Our DFT code, r²SCAN+D3 single point with band energies (8 atoms, 567 k-points, bands at 162 k-points): 14 s on 4 vCPUs (AMD EPYC)"}, {"method": "r²SCAN+D4", "program": "our DFT code", "values": {"volume": 15.27, "a": 4.715, "c": 6.345}, "magnetic_order": "none", "vCPU_hours": 0.43, "longest_run": "Our DFT code, r²SCAN+D4 single point (16 atoms, 192 k-points, spin-polarised, light settings): 39 s on 16 vCPUs (Intel Xeon)"}, {"method": "r²SCAN+rVV10", "program": "our DFT code", "values": {"volume": 15.34, "a": 4.723, "c": 6.352}, "magnetic_order": "none", "vCPU_hours": 0.38, "longest_run": "Our DFT code, r²SCAN+rVV10 relaxation (8 atoms, 384 k-points, 6 steps): 15 s on 16 vCPUs (Intel Xeon)"}, {"method": "SCAN", "program": "VASP 6.6.1", "values": {"volume": 15.13, "a": 4.715, "c": 6.287}, "magnetic_order": "none"}], "hybrid functionals": [{"method": "B3LYP", "program": "our DFT code", "values": {"volume": 16.38, "a": 4.788, "c": 6.602}, "magnetic_order": "none", "vCPU_hours": 1.6, "longest_run": "Our DFT code, B3LYP relaxation (8 atoms, 108 k-points, 7 steps): 1.8 min on 16 vCPUs (AMD EPYC)"}, {"method": "HSE06", "program": "our DFT code", "values": {"volume": 15.33, "a": 4.727, "c": 6.338}, "magnetic_order": "ferromagnetic, too faint to trust", "vCPU_hours": 2.5, "longest_run": "Our DFT code, HSE06 single point (8 atoms, 108 k-points, spin-polarised): 2.2 min on 16 vCPUs (Intel Xeon)"}, {"method": "HSE06+D3", "program": "our DFT code", "values": {"volume": 14.59, "a": 4.674, "c": 6.168}, "magnetic_order": "none", "vCPU_hours": 4.6, "longest_run": "Our DFT code, HSE06+D3 relaxation (8 atoms, 108 k-points, spin-polarised, 6 steps): 4.2 min on 16 vCPUs (Intel Xeon)"}, {"method": "HSEsol", "program": "our DFT code", "values": {"volume": 14.97, "a": 4.703, "c": 6.254}, "magnetic_order": "none", "vCPU_hours": 4.7, "longest_run": "Our DFT code, HSEsol relaxation (8 atoms, 108 k-points, spin-polarised, 6 steps): 8.0 min on 16 vCPUs (Intel Xeon)"}, {"method": "PBE0", "program": "our DFT code", "values": {"volume": 15.2, "a": 4.716, "c": 6.314}, "magnetic_order": "none", "vCPU_hours": 4.0, "longest_run": "Our DFT code, PBE0 relaxation (8 atoms, 108 k-points, spin-polarised, 6 steps): 4.2 min on 16 vCPUs (AMD EPYC)"}, {"method": "r²SCAN0", "program": "our DFT code", "values": {"volume": 15.01, "a": 4.693, "c": 6.294}, "magnetic_order": "none", "vCPU_hours": 2.3, "longest_run": "Our DFT code, r²SCAN0 relaxation (8 atoms, 108 k-points, 7 steps): 3.8 min on 16 vCPUs (Intel Xeon)"}, {"method": "r²SCANh", "program": "our DFT code", "values": {"volume": 15.37, "a": 4.716, "c": 6.385}, "magnetic_order": "ferromagnetic, too faint to trust", "vCPU_hours": 3.3, "longest_run": "Our DFT code, r²SCANh relaxation (8 atoms, 108 k-points, spin-polarised, 5 steps): 5.4 min on 16 vCPUs (Intel Xeon)"}]}}